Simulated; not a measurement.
{"formula": "NaTl2USe4", "space_group": "P2/m", "property": "refractive index and optical absorption", "method": {"name": "r²SCAN+rVV10 by independent particles, moved to HSE06's gap, without excitons, local fields, phonons or spin–orbit coupling", "program": "dft", "known_error": "We have no test on magnets, and in our tests on 54 other crystals with direct gaps over 1.2 eV, it missed the refractive index measured below the gap by 3% on average."}, "notes": ["Spin–orbit coupling, which is left out, splits a partly filled f shell, and may change the gap and this spectrum markedly.", "The onsets share the error of HSE06's gap. We have no test on such magnets, and in our tests on four magnetic dioxides of actinides HSE06 missed the measured gap by 0.3 eV on average.", "The remaining notes are on the crystal's structure and ground state.", "A partly filled 5f shell has several states in r²SCAN, and a calculation can end in one that is up to 0.1 eV per atom above the lowest, with another gap and another ranking of the magnetic orders.", "The ground state's moments on uranium are the spins alone, without the orbital moments that spin–orbit coupling brings. The real moments on uranium, and their order, may be quite different, or they may vanish.", "r²SCAN puts the filled 5f levels of uranium too high and the empty ones too low, so the real gap may be much wider than r²SCAN's.", "With spin–orbit coupling a gap in r²SCAN+rVV10 is usually too narrow, so it needn't be nearer the real one than the gap without.", "r²SCAN+rVV10 can choose the wrong magnetic order, or give one to a crystal that really has none."], "caution": "Some of these results are doubtful; see the notes after them.", "values": {"refractive_index_at_long_wavelengths": 2.85, "electronic_permittivity": 8.13, "refractive_index_at_589_nm": 3.37, "refractive_index_at_589_nm_by_polarisation": {"at 30° from a": 3.08, "along b": 3.38, "at 13° from c": 3.63}, "birefringence_at_long_wavelengths": 0.47, "birefringence_at_589_nm": 0.553, "abbe_number": null, "onset_of_direct_absorption_at_1_per_μm_eV": 1.45, "onset_above_band_gap_eV": 0.29, "onset_of_direct_absorption_at_10_per_μm_eV": 2.3, "direct_absorption_at_589_nm_per_μm": 4.8, "efficiency_of_an_ideal_solar_cell_0.5_μm_thick_by_direct_absorption_percent": 25.0}, "structure": {"cell": {"a": 7.124, "b": 4.215, "c": 7.922, "beta": 107.13}, "sites": [["Na", "1a", 0, 0, 0], ["Tl", "1f", 0, 0.5, 0.5], ["Tl", "1g", 0.5, 0, 0.5], ["U", "1e", 0.5, 0.5, 0], ["Se", "2m", 0.2806, 0, 0.7954], ["Se", "2n", 0.2659, 0.5, 0.209]], "relaxed_in": "r²SCAN+rVV10", "starting_structure": "a calculated one from the Alexandria database"}, "ground_state": {"method": "r²SCAN+rVV10", "program": "dft", "energy_above_hull_meV_per_atom": 17, "magnetic_order": "antiferromagnetic"}, "notes_on_the_results": {"notes": ["Every transition is moved up by 0.70 eV, which makes the least direct gap 1.33 eV, as in HSE06. The band gap in HSE06 is 1.17 eV, and without phonons nothing is absorbed between the two.", "The transition across r²SCAN+rVV10's least direct gap is forbidden or nearly so: its Kane energy 2|p|²/m is under 0.01 eV. The first transition at that point whose mean Kane energy is 1 eV or more lies 2.11 eV higher.", "Some polarisation reaches 1 per μm at 1.39 eV, and at 1.51 eV all of them do, a spread of 0.11 eV. The first polarisation lies nearly perpendicular to the ab plane and the last along b, 90° apart.", "Up to 8 eV, the mean ε₂, smoothed by 0.1 eV, has peaks of 7.0 at 2.9 eV and 11 at 5.6 eV.", "Light of 589 nm lies above the direct gap, so the index there is the real part of a complex one, which we haven't tested and which can change fast with the wavelength. The mean index rises by 0.2885 from 656 to 486 nm, for an Abbe number of 8.2, which doesn't count, since the crystal absorbs at or near those wavelengths.", "Sunlight (AM1.5G) offers 41.6 mA/cm² above the band gap of 1.17 eV, of which a film 500 nm thick on a mirror, with no reflection at its front, absorbs 31.4 by direct transitions. With only the radiative loss of a perfect absorber with that gap, a film's efficiency would be 25.0%. That is as uncertain as the absorption near the edge.", "The shift exceeds the gap that it corrects, so the strength of the absorption near the edge is uncertain. Where that absorption is strong, the index is uncertain too, even at long wavelengths. In a magnet one shift for all transitions is crude, and those within an ion's own shell, which colour many such crystals, are missing. With Tl and uranium, spin–orbit coupling could lower the edge by anything from almost nothing to about 1.2 eV, and no value from this spectrum is corrected for that. If p, d or f levels of Tl and uranium form a band edge, spin–orbit coupling mixes them, which can brighten a weak or forbidden transition, though not one that parity forbids, and can shrink the spread between polarisations. r²SCAN+rVV10 misplaces the f levels of uranium, so the transitions from or to them are unreliable."]}, "run_times": {"this_property": ["HSE06 single point with band energies (16 atoms, 3×3×3 k-mesh, bands at 7 k-points, spin-polarised): 26 min on 16 vCPUs (Intel Xeon).", "HSE06 single point with band energies (16 atoms, 3×3×3 k-mesh, bands at 7 k-points, spin-polarised): 13 min on 32 vCPUs (Intel Xeon).", "PBEsol+U single point, 2 runs (16 atoms, 6 k-points, spin-polarised): 18 to 42 s each on 4 vCPUs (Intel Xeon).", "PBEsol+U search for the lowest filling of the orbitals (16 atoms, 6 k-points, spin-polarised, light settings): 5.4 min on 4 vCPUs (Intel Xeon).", "r²SCAN+rVV10 single point with independent-particle optics, 2 runs (16 atoms, 192 k-points, spin-polarised): 2.2 min (1 k-point for the optics, 50 empty bands) and 55 min (105 empty bands, k·p interpolation between the k-points) on 16 vCPUs (Intel Xeon).", "Together these used 30 vCPU-hours."]}}